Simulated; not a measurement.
{"formula": "LiTi3O6", "space_group": "Cm", "property": "altermagnetism and spin splitting", "method": {"name": "r²SCAN+U (U = 1.4 eV on Ti)", "program": "dft", "known_error": "Its classing of a given order agreed with a second analysis for all 137 antiferromagnets in our tests, so it is as sure as the calculated order and structure."}, "notes": ["The remaining notes are on the crystal's structure and ground state.", "r²SCAN+U can choose the wrong magnetic order, or give one to a crystal that really has none.", "A U can give moments to a compound with one d electron that really has none, as it does the metal SrVO₃, and VO₂, whose ions really pair."], "values": {"is_altermagnet": false, "largest_spin_moment_within_a_sphere_μB": 0.63}, "structure": {"cell": {"a": 14.158, "b": 2.976, "c": 4.959, "beta": 92.81}, "sites": [["Li", "2a", 0, 0, 0], ["Ti", "2a", 0.1338, 0, 0.4153], ["Ti", "2a", 0.4355, 0, 0.469], ["Ti", "2a", 0.7815, 0, 0.9394], ["O", "2a", 0.011, 0, 0.6306], ["O", "2a", 0.2154, 0, 0.1379], ["O", "2a", 0.3552, 0, 0.748], ["O", "2a", 0.5552, 0, 0.2321], ["O", "2a", 0.6858, 0, 0.6237], ["O", "2a", 0.8866, 0, 0.2379]], "relaxed_in": "r²SCAN+U (U = 1.4 eV on Ti)", "starting_structure": "a calculated one from the Materials Project"}, "ground_state": {"method": "r²SCAN+U", "program": "dft", "energy_above_hull_meV_per_atom": 5, "magnetic_order": "antiferromagnetic"}, "notes_on_the_results": {"notes": ["In the calculated order, spins are opposed in all of the Ti3–Ti3 pairs at 2.98 Å. An element's sites are numbered as they come in the structure. The real crystal's pattern can be another.", "It isn't an altermagnet, since a translation takes one spin's atoms to the other's, which makes the two spins' bands the same at every k-point. None of the orders that were searched is one.", "The remaining notes are on the crystal's structure and ground state.", "Against the structure on which the magnetic orders were first compared, the lowest one's relaxation shifts atoms by up to 0.06 Å."]}}